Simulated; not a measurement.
{"formula": "Sr2YCu2NiO7", "space_group": "Ima2", "property": "band gap", "method": {"name": "HSE06, without phonons or spin–orbit coupling", "program": "dft", "known_error": "In our tests on 44 magnetic insulators of 3d metals, HSE06 missed the measured gap, mostly an edge of absorption, by 0.7 eV on average, and was usually too wide."}, "notes": ["HSE06's band edges were sought on its k-mesh, at points where the ground state's bands lie at or near their edges, and where its own levels pointed to a narrower gap. So a place that symmetry doesn't fix is usually taken from those bands, and is only rough.", "HSE06 can hold up moments and open a false gap in a compound that is really a metal, as many with one d electron or a mixed valence are.", "Coordinates of k are in the reciprocal axes of the conventional cell.", "The remaining notes are on the crystal's structure and ground state.", "r²SCAN binds monovalent Cu in oxides too weakly against divalent Cu and the metal, by about 0.1 eV for each Cu atom in our test against measurement. So it makes Cu₂O unstable against CuO and Cu, though the real one is stable.", "r²SCAN+U can choose the wrong magnetic order, or give one to a crystal that really has none."], "structure": {"cell": {"a": 22.705, "b": 5.45, "c": 5.381}, "sites": [["Sr", "8c", 0.152, 0.0104, 0], ["Y", "4a", 0, 0, 0.0021], ["Cu", "8c", 0.0735, 0.5, 0.0026], ["Ni", "4b", 0.25, 0.5685, 0.9578], ["O", "4b", 0.25, 0.6193, 0.6116], ["O", "8c", 0.0621, 0.247, 0.2499], ["O", "8c", 0.0651, 0.7481, 0.2548], ["O", "8c", 0.1742, 0.0379, 0.5199]], "relaxed_in": "r²SCAN+U (U = 2.4 eV on Ni)", "starting_structure": "a calculated one from the Alexandria database"}, "values": {"band_gap_eV": 2.15, "gap_type": "indirect", "valence_top_at": "near k = (0.07, 0.48, 0)", "conduction_bottom_at": "Γ", "least_direct_gap_eV": 2.22, "least_direct_gap_at": "near k = (0, 0.48, 0)", "sizes_of_the_largest_moments_within_atomic_spheres_μB": {"Ni": 1.92, "Cu": 0.69, "O": 0.23}}, "ground_state": {"method": "r²SCAN+U", "program": "dft", "energy_above_hull_meV_per_atom": 60, "band_gap_eV": 0.42, "magnetic_order": "antiferromagnetic"}, "run_times": {"this_property": ["HSE06 single point with band energies (26 atoms, 25 k-points, bands at 9 k-points, spin-polarised): 2.5 min on 16 vCPUs (AMD EPYC)."]}}